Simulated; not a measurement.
{"formula": "Ba2SnGeN", "space_group": "P2_1/m", "property": "band gap", "method": {"name": "HSE06, without phonons or spin–orbit coupling, but for the values that name the coupling", "program": "dft", "known_error": "In our tests HSE06 closed several narrow gaps, of up to 0.3 eV, and an optical one of 0.75 eV. A zero can also be false where the real crystal has a lower symmetry."}, "notes": ["The calculation keeps the crystal's symmetry, so it could miss a gap that needs orbitals or charges to order, or atoms to pair."], "values": {"band_gap_eV": 0.0, "band_gap_with_spin_orbit_eV": 0.0}, "structure": {"cell": {"a": 7.212, "b": 4.304, "c": 9.904, "beta": 110.47}, "sites": [["Ba", "2e", 0.2089, 0.25, 0.4667], ["Ba", "2e", 0.2126, 0.25, 0.8673], ["Sn", "2e", 0.6854, 0.25, 0.8112], ["Ge", "2e", 0.5454, 0.25, 0.2807], ["N", "2e", 0.8194, 0.25, 0.3302]], "relaxed_in": "r²SCAN+rVV10", "starting_structure": "a calculated one from the Alexandria database"}, "ground_state": {"method": "r²SCAN+rVV10", "program": "dft", "energy_above_hull_meV_per_atom": 39, "band_gap_eV": 0.0, "band_gap_with_spin_orbit_eV": 0.0, "magnetic_order": "none"}, "notes_on_the_results": {"notes": ["When HSE06 is made self-consistent with spin–orbit coupling, there is still no gap."]}, "run_times": {"this_property": ["HSE06 single point with band energies (10 atoms, 48 k-points, bands at 7 k-points): 27 s on 16 vCPUs (AMD EPYC).", "r²SCAN+SOC single point with band energies (10 atoms, 96 k-points, with a search for the band edges over many further k-points): 26 s on 16 vCPUs (AMD EPYC).", "HSE06+SOC single point with band energies (10 atoms, 48 k-points, bands at 3 k-points): 2.3 min on 32 vCPUs (AMD EPYC).", "r²SCAN single point (10 atoms, 36 k-points): 9 s on 4 vCPUs (AMD EPYC).", "r²SCAN single point (10 atoms, 320 k-points): 13 s on 16 vCPUs (AMD EPYC).", "r²SCAN single point with band energies (10 atoms, 168 k-points, bands at 252 k-points): 16 s on 16 vCPUs (AMD EPYC).", "Together these used 96 vCPU-minutes."]}}